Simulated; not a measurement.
{"formula": "In2AlCrS6", "space_group": "C2/c", "property": "magnetic ordering temperature, exchange couplings and magnons", "method": {"name": "r²SCAN fit to collinear orders' energies, with a classical Monte Carlo", "program": "The DFT code and UppASD 6.0.2", "known_error": "On insulators in our tests, it came within a quarter of the measured ordering temperature for 8 of 17, and was mostly too high."}, "notes": ["The couplings are from the energies of collinear orders, with the relaxed crystal held. 10 runs were made, in cells of up to 40 atoms. The k-meshes have 12 to 24 points.", "The magnons are from linear spin-wave theory without anisotropy.", "The Curie–Weiss temperature is much rougher than an ordering temperature, and can have the wrong sign where couplings compete.", "A coupling's neighbours are the number of such pairs that an atom of its first site has, on average.", "With the same couplings, quantum spins S would have mean-field and Curie–Weiss temperatures (S + 1)/S times as large as these classical ones.", "For Cr, Mn, Fe and Ni, r²SCAN's couplings are about 1.2 to 2.2 times too strong (judging by Alaei et al., arXiv:2504.15764). Classical spins order too low, which partly hides that in the temperature.", "The remaining notes are on the crystal's structure and ground state.", "r²SCAN can choose the wrong magnetic order, or give one to a crystal that really has none."], "caution": "The crystal's structure or ground state is in some doubt; see the notes after the results.", "values": {"neel_temperature_K": 27, "mean_field_temperature_K": 81, "curie_weiss_temperature_K": 70, "model_keeps_the_order": true, "magnon_bandwidth_meV": 28, "fastest_magnon_speed_km_per_s": 1.7, "slowest_magnon_speed_km_per_s": 0.8, "mean_spins_with_what_they_induce_μB": {"Cr": 3.0}, "chief_couplings": [{"pair": "Cr–Cr", "distance_Å": 3.69, "neighbours": 2, "spins": "parallel", "J_meV": 10.0}, {"pair": "Cr–Cr", "distance_Å": 6.38, "neighbours": 2, "spins": "parallel", "J_meV": -0.29}, {"pair": "Cr–Cr", "distance_Å": 7.33, "neighbours": 2, "spins": "opposed", "J_meV": -0.7}]}, "structure": {"cell": {"a": 12.05, "b": 11.002, "c": 6.384, "beta": 99.16}, "sites": [["In", "8f", 0.1826, 0.0991, 0.2923], ["Al", "4e", 0, 0.7507, 0.25], ["Cr", "4e", 0, 0.416, 0.25], ["S", "8f", 0.1041, 0.4158, 0.6128], ["S", "8f", 0.1145, 0.2775, 0.0875], ["S", "8f", 0.1266, 0.1018, 0.6431]], "relaxed_in": "r²SCAN", "starting_structure": "a calculated one from the Alexandria database"}, "ground_state": {"method": "r²SCAN", "program": "dft", "energy_above_hull_meV_per_atom": 62, "magnetic_order": "antiferromagnetic"}, "notes_on_the_results": {"notes": ["They are fitted to E = −Σ J e·e over pairs of unit vectors, so a positive J favours parallel spins. There are 3 couplings, out to 7.3 Å, which take in those of longer bonds. The fit misses the energies by 0.20 meV per spin, where those energies span 21 meV per spin.", "All of one atom's couplings add up to: Cr +21.0 meV. In such a sum each counts as positive where it favours this order. In the model, parallel spins lie 1.5 meV per spin above this order, with the structure held.", "In the model this order is stable against every small turn, so no spiral, canting or other order lies lower.", "The remaining notes are on the crystal's structure and ground state.", "Without a U, the gap in r²SCAN of a compound with moments on an open d shell can be several times too narrow."]}, "run_times": {"this_property": ["r²SCAN single point, 8 runs (40 atoms, spin-polarised): from 11 s (12 k-points) to 18 s (16 k-points) on 16 vCPUs (AMD EPYC), summing to 1.9 min.", "r²SCAN single point, 2 runs (20 atoms, 24 k-points, spin-polarised): 29 to 39 s each on 4 vCPUs (AMD EPYC).", "UppASD, classical Heisenberg Monte Carlo temperature scan with the model's ground state and spin waves (4 spins and 12 couplings per cell, supercells of some thousands of spins): 17 s on 16 vCPUs (AMD EPYC).", "Together these used 40 vCPU-minutes."]}}